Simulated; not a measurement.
{"formula": "RbNaY2F8", "space_group": "Pmmm", "property": "effective masses", "method": {"name": "r²SCAN without spin–orbit coupling or phonons, as the bare bands' conductivity masses, averaged over each edge's carriers at 300 K", "program": "The DFT code and BoltzTraP2 26.3.1", "known_error": "We have no test on bands as narrow as its holes', whose masses depend strongly on the functional, and whose real carriers often hop as small polarons, while in our tests the electrons' masses of 12 semiconductors were 8% off HSE06's."}, "notes": ["A carrier's mass is the harmonic mean over directions.", "The distance to the next band is the least at one k-point, among the states within 0.1 eV of the edge.", "Values are capped at 50 mₑ. A heavier mass is only rough, and the interpolation's noise can make it far too light.", "Coordinates of k are in the reciprocal axes of the conventional cell.", "The remaining notes are on the crystal's structure and ground state.", "The gap of a halide in r²SCAN is typically 25 to 35% too narrow, by our tests."], "structure": {"cell": {"a": 3.845, "b": 6.069, "c": 7.654}, "sites": [["Rb", "1a", 0, 0, 0], ["Na", "1c", 0, 0, 0.5], ["Y", "2t", 0.5, 0.5, 0.256], ["F", "2o", 0.5, 0.302, 0], ["F", "2p", 0.5, 0.2815, 0.5], ["F", "4u", 0, 0.2925, 0.2643]], "relaxed_in": "r²SCAN", "starting_structure": "a calculated one from the Alexandria database"}, "values": {"electron_mass_mₑ": 0.66, "electron_masses_by_direction_mₑ": {"along b": 0.63, "along a": 0.67, "along c": 0.67}, "electron_density_of_states_mass_mₑ": 0.64, "effective_density_of_conduction_states_at_300_K_per_cm3": 1.3e+19, "conduction_bottom_at": "Γ", "distance_to_the_next_conduction_band_eV": 0.5, "hole_mass_mₑ": 3.7, "hole_masses_by_direction_mₑ": {"along a": 2.5, "along c": 2.5, "along b": "over 50"}, "hole_density_of_states_mass_mₑ": 5.1, "effective_density_of_valence_states_at_300_K_per_cm3": 2.9e+20, "valence_top_at": "zone-boundary point k = (0.5, 0, 0)", "distance_to_the_next_valence_band_eV": 0.14}, "ground_state": {"method": "r²SCAN", "program": "dft", "energy_above_hull_meV_per_atom": 66, "magnetic_order": "none"}, "notes_on_the_results": {"notes": ["Holes, whose edge lies at the zone-boundary point k = (0.5, 0, 0): 2.49 mₑ along a, 2.54 along c and 150 along b, with a harmonic mean of 3.74. Their density-of-states mass, with all bands and valleys, is 5.12 mₑ. At the edge's own wavevector, the next band lies 0.19 eV lower. Among the states within 0.1 eV of the edge, that vertical distance falls to about 0.14 eV."]}, "run_times": {"this_property": ["r²SCAN single point with band energies (12 atoms, 48 k-points, bands at 60 k-points): 18 s on 4 vCPUs (Intel Xeon).", "r²SCAN single point with band energies, 4 runs (12 atoms, 48 k-points): from 4 s to 11 s (both of those: bands at 320 k-points) on 16 vCPUs, summing to 32 s.", "BoltzTraP2, band interpolation and Boltzmann transport (12 atoms, 5 bands, 391 irreducible k-points): 5 s on 4 vCPUs (AMD EPYC).", "Together these used 10 vCPU-minutes."]}}